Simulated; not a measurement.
{"formula": "ScPaI6", "space_group": "C2/m", "property": "magnetic ground state among collinear orders", "method": {"name": "r²SCAN+rVV10", "program": "dft", "known_error": "On compounds of Ce, Yb and the actinides in our tests, it told rightly whether a magnet has a net moment or is an antiferromagnet in 29 of 41, and gave moments to 30 of 43 that have no magnetic order. Its competing phases and elements may have used any of our builds. Put on one zero, their energies agreed within 0.13 meV per atom in nine of ten, but about one magnetic run in fifty ended in another state."}, "notes": ["The moments are spins alone, and a site's is that within a sphere whose radius is about 0.4 of its atom's shortest bond.", "The values with spin–orbit coupling rest on a further run, with no atom moved and the spins started along c. All the others leave it out.", "Few compounds of Pa have been made, so a missing competing phase is likelier than usual.", "A partly filled 5f shell has several states in r²SCAN, and a calculation can end in one that is up to 0.1 eV per atom above the lowest, with another gap and another ranking of the magnetic orders.", "The moments on protactinium are the spins alone, without the orbital moment, which opposes the spin and is usually as large or larger. The real moments on protactinium, and their order, may be quite different, or they may vanish.", "r²SCAN puts the filled 5f levels of protactinium too high and the empty ones too low, so the real gap may be much wider than r²SCAN's, as it was by 1.5 to 2 eV in our tests of three dioxides."], "caution": "Some of these results are doubtful; see the notes after them.", "values": {"magnetic_order": "antiferromagnetic", "kind_of_order_is_decided_in_this_method": false, "net_moment_μB_per_formula_unit": 0.0, "site_moments_μB": {"Sc": [0.38, -0.38], "Pa": [1.36, -1.36]}, "with_spin_orbit": {"sizes_of_spin_moments_μB": {"Sc": 0.4, "Pa": 1.25}}, "without_it_on_the_same_k_points": {"sizes_of_spin_moments_μB": {"Sc": 0.38, "Pa": 1.36}}, "list_of_orders": [{"order": "the ground state's order (spins opposed in none of the Pa–Sc pairs at 4.18 Å, none at 6.00 Å, all at 7.42 Å and all of the Sc–Sc pairs at 7.42 Å)", "energy_meV_per_magnetic_atom": -1.5}, {"order": "spins opposed in none of the Pa–Sc pairs at 4.18 Å, all at 6.00 Å, half at 7.42 Å and half of the Sc–Sc pairs at 7.42 Å", "energy_meV_per_magnetic_atom": -1.4}, {"order": "parallel spins", "energy_meV_per_magnetic_atom": 0}]}, "structure": {"cell": {"a": 7.313, "b": 12.921, "c": 7.308, "beta": 110.32}, "sites": [["Sc", "2a", 0, 0, 0], ["Pa", "2d", 0, 0.5, 0.5], ["I", "4i", 0.2471, 0, 0.7565], ["I", "8j", 0.2356, 0.1656, 0.2397]], "relaxed_in": "r²SCAN+rVV10", "starting_structure": "a calculated one from the Alexandria database"}, "ground_state": {"method": "r²SCAN+rVV10", "program": "dft", "energy_above_hull_meV_per_atom": 71}, "notes_on_the_results": {"notes": ["By their coarse meshes of k-points, the list's energies can be several meV off.", "The magnetic order is undecided, since the lowest states are too close to rank with confidence. One of them has a net moment of 2.0 μB per formula unit, and the values are for another. Spins are parallel out to 7.31 Å, and opposed in all of the Pa–Sc pairs at 7.42 Å and in all of the Pa–Pa pairs at 7.42 Å. The spins form alternating (010) layers, 6.5 Å apart. The pairs that I bridges at over 140° are Pa–I–Sc at 6.00 Å (179°), all parallel.", "This is the lowest state found from 15 collinear starts. The list's distances and energies, per Sc or Pa atom, are from rougher runs with fewer k-points, on the structure relaxed from parallel spins. With the full k-points, and relaxed only where that promised a gain, this state lies 0.6 meV per Sc or Pa atom below parallel spins. Relaxing this order promised next to no gain, so its structure is the one to which the parallel start relaxed. The gap depends on the order: in r²SCAN+rVV10 and on the same k-points, another state, with a net moment of 2.0 μB per formula unit, has a gap that is 0.09 eV narrower. The list leaves out further states, from +42 up."]}}